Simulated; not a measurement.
{"formula": "Sr2Rh3PtSb4", "space_group": "P-4m2", "property": "Mössbauer parameters", "of": {"nucleus": "121Sb"}, "method": {"name": "r²SCAN", "program": "dft", "known_error": "In our tests its isomer shifts missed 16 measured ones by 0.5 mm/s on average, and its quadrupole couplings missed 83 measured ones of various elements, three of them Sb's, by 10% in the median."}, "notes": ["The parameters are for atoms at rest. Velocities are for the γ ray of 37.13 keV. The coupling is eQVzz, for the ground level's tabulated quadrupole moment Q of −543 mb (Stone, IAEA, INDC(NDS)-0833, 2021). A site's number counts its element's sites in the structure's order.", "The isomer shift is against InSb, from the density at the nucleus by a straight line that is fitted to the measured shifts of 16 sites. In our tests that line put InSb itself at +0.47 mm/s, and not at zero. How well it ranks similar crystals hasn't been tested.", "Spin–orbit coupling is left out, which can move the gradients at and beside Pt and Sb. In our tests it moved some heavy elements' by next to nothing, and Bi's in Bi₂Se₃ by over half."], "values": {"sites": {"Sb1": {"isomer_shift_mm_per_s": 1.31, "quadrupole_coupling_mm_per_s": 7.65, "Vzz_1e21_V_per_m2": -17.5, "asymmetry": 0, "Vzz_axis": "along c"}, "Sb2": {"isomer_shift_mm_per_s": 1.31, "quadrupole_coupling_mm_per_s": 7.88, "Vzz_1e21_V_per_m2": -18.0, "asymmetry": 0, "Vzz_axis": "along c"}, "Sb3": {"isomer_shift_mm_per_s": 1.61, "quadrupole_coupling_mm_per_s": -2.15, "Vzz_1e21_V_per_m2": 4.9, "asymmetry": 0.13, "Vzz_axis": "at right angles to c"}}, "mean_isomer_shift_mm_per_s": 1.46}, "structure": {"cell": {"a": 4.642, "c": 10.398}, "sites": [["Sr", "2g", 0, 0.5, 0.248], ["Rh", "1a", 0, 0, 0], ["Rh", "2g", 0, 0.5, 0.6197], ["Pt", "1b", 0.5, 0.5, 0], ["Sb", "1c", 0.5, 0.5, 0.5], ["Sb", "1d", 0, 0, 0.5], ["Sb", "2g", 0, 0.5, 0.8718]], "relaxed_in": "r²SCAN", "starting_structure": "a calculated one from the Alexandria database"}, "ground_state": {"method": "r²SCAN", "program": "dft", "energy_above_hull_meV_per_atom": 32, "magnetic_order": "none"}, "notes_on_the_results": {"notes": ["By Löwdin's projections, Sb1's valence shell holds 1.50 s and 3.33 p electrons, of which the p orbital along the axis of Vzz holds 1.26 electrons, and the two across it 1.04 each on average; Sb2's valence shell holds 1.50 s and 3.34 p electrons, of which the p orbital along the axis of Vzz holds 1.26 electrons, and the two across it 1.04 each on average; Sb3's valence shell holds 1.50 s and 3.40 p electrons, of which the p orbital along the axis of Vzz holds 1.14 electrons, and the two across it 1.13 each on average. These counts move charge from anions to cations, so they compare only between sites with like neighbours, and to about 0.03 electron. In our tests such counts followed large changes of a gradient, but not always those of about 10%. In a few test crystals an s electron was worth about −19 mm/s of shift, and a p electron +1."]}, "run_times": {"this_property": ["r²SCAN single point with electric field gradients (10 atoms, 1,800 k-points): 31 s on 16 vCPUs (AMD EPYC).", "r²SCAN single point with electric field gradients (10 atoms, 800 k-points): 45 s on 4 vCPUs (AMD EPYC).", "r²SCAN single point (10 atoms, 384 k-points): 40 s on 4 vCPUs (AMD EPYC).", "Together these used 14 vCPU-minutes."]}}